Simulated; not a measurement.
{"formula": "C7H7CaNO6", "space_group": "C2/c", "property": "Bader charges", "method": {"name": "r²SCAN+rVV10, with Bader's analysis of the density", "program": "our DFT code", "known_error": "In our tests on over 100 crystals, our DFT code's and VASP's mean charges of an element differed by 0.01 e in the median, and by about 0.3 e at most, in perchlorates, where our DFT code's match a calculation with all the electrons."}, "notes": ["Sites are numbered by element in the order of the structure's list, and are given only where an element's atoms differ by 0.05 e or more.", "A Bader charge is not an oxidation state: in a salt it's usually smaller, and in an alloy it also counts how the atoms share the space.", "Our own script averages the atoms' charges, and gives any maximum of the density on a bond between two like atoms of a non-metal or metalloid to those atoms.", "The remaining notes are on the crystal's structure and ground state.", "The gap in r²SCAN+rVV10 is typically 20 to 30% too narrow, by our tests."], "values": {"mean_charges_e": {"Ca": 1.65, "C": 0.65, "O": -1.29, "N": -1.35, "H": 0.41}, "charges_of_unlike_sites_e": {"C1": -0.03, "C2": 0.56, "C3": -0.01, "C4": 1.73, "H1": 0.13, "H2": 0.64, "H3": 0.64, "H4": 0.11}, "mean_basin_volumes_Å3": {"Ca": 12.0, "C": 8.4, "O": 18.1, "N": 15.1, "H": 3.3}}, "structure": {"cell": {"a": 10.224, "b": 12.604, "c": 7.235, "beta": 107.01}, "sites": [["Ca", "4e", 0, 0.1556, 0.25], ["C", "4e", 0, 0.5749, 0.25], ["C", "8f", 0.1075, 0.4084, 0.2322], ["C", "8f", 0.1146, 0.4813, 0.7382], ["C", "8f", 0.2446, 0.4286, 0.7324], ["O", "8f", 0.0657, 0.1745, 0.5824], ["O", "8f", 0.1553, 0.0128, 0.2698], ["O", "8f", 0.248, 0.1713, 0.2683], ["N", "4e", 0, 0.3537, 0.25], ["H", "4e", 0, 0.661, 0.25], ["H", "8f", 0.0951, 0.1115, 0.6629], ["H", "8f", 0.1281, 0.2321, 0.6432], ["H", "8f", 0.1913, 0.3622, 0.2118]], "relaxed_in": "r²SCAN+rVV10", "starting_structure": "a measured one from the Crystallography Open Database"}, "ground_state": {"method": "r²SCAN+rVV10", "program": "our DFT code", "energy_above_hull_meV_per_atom": 149, "magnetic_order": "none"}, "notes_on_the_results": {"notes": ["The basins leave out 3% of the cell, where the density is under 0.001 electrons per bohr³.", "The remaining notes are on the crystal's structure and ground state.", "Its volume ends 5% smaller than in the measured structure from which it began. The calculation leaves out thermal and zero-point expansion.", "The crystal's relaxation began in space group Cc with 44 atoms in the primitive cell, and ended within 0.03 Å of the higher symmetry of space group C2/c."]}, "run_times": {"this_property": ["Our DFT code, r²SCAN+rVV10 single point with Bader charges (44 atoms, 96 k-points): 38 s on 16 vCPUs (AMD EPYC)."]}}